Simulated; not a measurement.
{"formula": "SrAu2Ga2Sn", "space_group": "P-3m1", "property": "Mössbauer parameters", "of": {"nucleus": "197Au"}, "method": {"name": "r²SCAN", "program": "dft", "known_error": "Those of linear gold(I) were 11 to 38% too small, and those of square-planar gold(III) up to 1.9 mm/s off, most of all where the measured one is near zero."}, "notes": ["Spin–orbit coupling is left out, which can move the gradients at and beside Au and Sn. In our tests it moved some heavy elements' by next to nothing, and Bi's in Bi₂Se₃ by over half.", "The line was fitted to shifts from −1.47 to +2.45 mm/s, so one outside that range may be further off.", "The remaining notes are on the crystal's structure and ground state.", "r²SCAN puts grey tin, the reference for Sn, about 0.1 eV per atom too far below white tin, the metal (against the real difference in Mehl et al., arXiv:2010.07168). So a metal's formation energy can be about 0.1 eV too high for each Sn atom, as our fit to measured intermetallics also finds, with a wide scatter. That changes its energy above the hull only where elemental Sn is a competing phase."], "structure": {"cell": {"a": 4.5, "c": 7.745}, "sites": [["Sr", "1a", 0, 0, 0], ["Au", "2d", "1/3", "2/3", 0.2911], ["Ga", "2d", "1/3", "2/3", 0.7346], ["Sn", "1b", 0, 0, 0.5]], "relaxed_in": "r²SCAN", "starting_structure": "a calculated one from the Alexandria database"}, "values": {"sites": {"Au": {"isomer_shift_mm_per_s": null, "quadrupole_splitting_mm_per_s": 1.61, "Vzz_1e21_V_per_m2": 15.1, "asymmetry": 0, "Vzz_axis": "along c"}}}, "ground_state": {"method": "r²SCAN", "program": "dft", "energy_above_hull_meV_per_atom": 112, "magnetic_order": "none"}, "notes_on_the_results": {"notes": ["The parameters are for atoms at rest. Velocities are for the γ ray of 77.3 keV. The splitting has the sign of eQVzz, for the ground level's tabulated quadrupole moment Q of +547 mb (Stone, IAEA, INDC(NDS)-0833, 2021).", "At Au the isomer shift comes out as +4.30 mm/s.", "By Löwdin's projections in the DFT code, Au's d orbitals hold 9.60 electrons, and dxy + dx²−y² − (dxz + dyz)/2 − dz² is −0.07, with z along the axis of Vzz. These counts move charge from anions to cations, so they compare only between sites with like neighbours, and to about 0.03 electron. A positive imbalance makes Vzz more positive, but uneven p orbitals, which aren't counted, often outweigh it.", "The isomer shift is against a source in Pt, from the density at the nucleus by a straight line that is fitted to the measured shifts of 12 sites. It misses those by nearly a fifth of their range, so the shift isn't given as a value."]}, "run_times": {"this_property": ["r²SCAN single point with electric field gradients (6 atoms, 3,564 k-points): 96 s on 4 vCPUs (Intel Xeon).", "r²SCAN single point with electric field gradients on a coarser k-mesh as a check (6 atoms, 1,728 k-points): 22 s on 4 vCPUs (Intel Xeon).", "r²SCAN single point (6 atoms, 847 k-points): 13 s on 4 vCPUs (AMD EPYC).", "Together these used 8.7 vCPU-minutes."]}}